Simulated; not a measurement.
{"formula": "GeSi15", "space_group": "P1", "property": "spin–orbit splittings at the band edges", "method": {"name": "r²SCAN with spin–orbit coupling", "program": "dft", "known_error": "In our tests on 11 semiconductors with no atom heavier than tellurium, r²SCAN's split-off energies were typically 5% under the measured ones (in Carrier and Wei, arXiv:cond-mat/0403409), while its gaps are usually too narrow, and its spin splittings have had only one test against measurement (Sakano et al., arXiv:1205.3005)."}, "notes": ["The bands, and so the gap, were made self-consistent with spin–orbit coupling, with no atom moved.", "Coordinates of k are in the reciprocal axes of the conventional cell."], "structure": {"cell": {"a": 7.718, "b": 8.628, "c": 11.573, "alpha": 107.35, "beta": 90, "gamma": 116.57}, "sites": [["Ge", "1a", 0, 0, 0], ["Ge", "1a", 0.1883, 0.8741, 0.2509], ["Si", "1a", 0.0295, 0.5575, 0.1235], ["Si", "1a", 0.0632, 0.6244, 0.7505], ["Si", "1a", 0.0952, 0.1892, 0.8727], ["Si", "1a", 0.125, 0.2498, 0.5003], ["Si", "1a", 0.1564, 0.8118, 0.6255], ["Si", "1a", 0.2192, 0.4371, 0.3753], ["Si", "1a", 0.2507, 0.4994, 0.9998], ["Si", "1a", 0.2864, 0.0656, 0.1255], ["Si", "1a", 0.3133, 0.1243, 0.7494], ["Si", "1a", 0.3443, 0.6876, 0.8758], ["Si", "1a", 0.3757, 0.749, 0.5016], ["Si", "1a", 0.4065, 0.3117, 0.6246], ["Si", "1a", 0.4391, 0.3762, 0.2508], ["Si", "1a", 0.4725, 0.9376, 0.3781], ["Si", "1a", 0.5012, 0.0001, 0.0001], ["Si", "1a", 0.5316, 0.5623, 0.1253], ["Si", "1a", 0.5619, 0.6235, 0.7506], ["Si", "1a", 0.5939, 0.1865, 0.8748], ["Si", "1a", 0.6264, 0.2507, 0.5004], ["Si", "1a", 0.6566, 0.8118, 0.6265], ["Si", "1a", 0.6871, 0.8742, 0.251], ["Si", "1a", 0.7196, 0.4383, 0.3757], ["Si", "1a", 0.7492, 0.4979, 1], ["Si", "1a", 0.7789, 0.0629, 0.1275], ["Si", "1a", 0.8126, 0.1252, 0.7495], ["Si", "1a", 0.8421, 0.6828, 0.874], ["Si", "1a", 0.8749, 0.7499, 0.5014], ["Si", "1a", 0.9071, 0.313, 0.6251], ["Si", "1a", 0.9375, 0.3747, 0.251], ["Si", "1a", 0.9664, 0.9376, 0.377]], "relaxed_in": "r²SCAN", "starting_structure": "a calculated one from the Open Quantum Materials Database"}, "values": {"r²SCAN_gap_without_the_coupling_eV": 0.76, "r²SCAN_gap_with_the_coupling_eV": 0.74, "valence_top_at": "Γ", "conduction_bottom_at": "near k = (0, 0, 0.33)", "valence_split_off_energy_eV": 0.063, "valence_spin_splitting_meV": 0, "conduction_spin_splitting_meV": 0}, "ground_state": {"method": "r²SCAN", "program": "dft", "energy_above_hull_meV_per_atom": 2, "magnetic_order": "none"}, "notes_on_the_results": {"notes": ["Without the coupling, the valence edge at Γ has three levels within 1.6 meV. With it, the second pair of levels there lies 1.4 meV lower than the first, and the third 64 meV lower. That fits one threefold level which the crystal field has split, with a split-off energy of 63 meV, though the levels' orbitals weren't examined.", "Without the coupling, the conduction edge isn't a threefold level that lies clear of the other bands, so it gets no split-off energy.", "Spins at the valence edge: the band's two branches lie within 1 meV of each other. At Γ the level is fourfold, or nearly, so no one linear coefficient describes it.", "Spins at the conduction edge: the band's two branches lie within 1 meV of each other. The edge lies 0.096 Å⁻¹ from the zone-boundary point k = (0, 0, 0.5), where time reversal makes them meet, and 17 meV lower than the band there. That is more than the splitting, so the edge has been moved by something else, and no linear coefficient describes it.", "The remaining notes are on the crystal's structure and ground state.", "At its size, the gap in r²SCAN is typically 20 to 40% too narrow, by our tests, and can be under half the real one."]}, "run_times": {"this_property": ["r²SCAN+SOC single point with band energies (32 atoms, 32 k-points, with a search for the band edges over many further k-points): 3.6 min on 16 vCPUs (AMD EPYC)."]}}